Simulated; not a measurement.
{"formula": "Cs2CaV2O7", "space_group": "P2_1/c", "property": "Bader charges", "method": {"name": "r²SCAN, with Bader's analysis of the density", "program": "our DFT code", "known_error": "In our tests on over 100 crystals, our DFT code's and VASP's mean charges of an element differed by 0.01 e in the median, and by about 0.3 e at most, in perchlorates, where our DFT code's match a calculation with all the electrons."}, "notes": ["Sites are numbered by element in the order of the structure's list, and are given only where an element's atoms differ by 0.05 e or more.", "A Bader charge is not an oxidation state: in a salt it's usually smaller, and in an alloy it also counts how the atoms share the space.", "Our own script averages the atoms' charges, and gives any maximum of the density on a bond between two like atoms of a non-metal or metalloid to those atoms.", "The remaining notes are on the crystal's structure and ground state.", "In a chromate or an alkali metal's vanadate, the gap in r²SCAN can be too wide, as four were by 15 to 23% in our tests."], "structure": {"cell": {"a": 10.603, "b": 6.117, "c": 15.346, "beta": 117.21}, "sites": [["Cs", "4e", 0.0079, 0.2288, 0.1428], ["Cs", "4e", 0.4653, 0.2273, 0.3266], ["Ca", "4e", 0.2651, 0.2428, 0.5165], ["V", "4e", 0.1648, 0.7374, 0.1339], ["V", "4e", 0.3303, 0.7311, 0.3788], ["O", "4e", 0.0129, 0.2151, 0.431], ["O", "4e", 0.1984, 0.6928, 0.7569], ["O", "4e", 0.2269, 0.5541, 0.5928], ["O", "4e", 0.2457, 0.0002, 0.6331], ["O", "4e", 0.2846, 0.0166, 0.9042], ["O", "4e", 0.3201, 0.5735, 0.9521], ["O", "4e", 0.4906, 0.7222, 0.3807]], "relaxed_in": "r²SCAN", "starting_structure": "a calculated one from the Materials Project"}, "values": {"mean_charges_e": {"Cs": 0.87, "Ca": 1.66, "V": 2.24, "O": -1.12}, "charges_of_unlike_sites_e": {"O1": -1.12, "O2": -1.17, "O3": -1.11, "O4": -1.13, "O5": -1.12, "O6": -1.1, "O7": -1.12}, "mean_basin_volumes_Å3": {"Cs": 34.6, "Ca": 12.3, "V": 7.4, "O": 17.7}}, "ground_state": {"method": "r²SCAN", "program": "our DFT code", "energy_above_hull_meV_per_atom": 0, "magnetic_order": "none"}, "run_times": {"this_property": ["Our DFT code, r²SCAN single point with Bader charges (48 atoms, 50 k-points): 34 s on 16 vCPUs (AMD EPYC)."]}}